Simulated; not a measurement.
{"formula": "Ca2ScInO5", "space_group": "Cmc2_1", "property": "Bader charges", "method": {"name": "r²SCAN, with Bader's analysis of the density", "program": "our DFT code", "known_error": "In our tests on over 100 crystals, our DFT code's and VASP's mean charges of an element differed by 0.01 e in the median, and by about 0.3 e at most, in perchlorates, where our DFT code's match a calculation with all the electrons."}, "notes": ["Sites are numbered by element in the order of the structure's list, and are given only where an element's atoms differ by 0.05 e or more.", "A Bader charge is not an oxidation state: in a salt it's usually smaller, and in an alloy it also counts how the atoms share the space.", "Our own script averages the atoms' charges, and gives any maximum of the density on a bond between two like atoms of a non-metal or metalloid to those atoms.", "The remaining notes are on the crystal's structure and ground state.", "The gap in r²SCAN is typically 20 to 30% too narrow, by our tests."], "structure": {"cell": {"a": 3.357, "b": 13.071, "c": 11.051}, "sites": [["Ca", "4a", 0, 0.0868, 0], ["Ca", "4a", 0, 0.1494, 0.4036], ["Sc", "4a", 0, 0.4632, 0.2192], ["In", "4a", 0, 0.2352, 0.6558], ["O", "4a", 0, 0.0686, 0.6255], ["O", "4a", 0, 0.2647, 0.0158], ["O", "4a", 0, 0.2973, 0.2769], ["O", "4a", 0, 0.3941, 0.6491], ["O", "4a", 0, 0.4888, 0.8898]], "relaxed_in": "r²SCAN", "starting_structure": "a calculated one from the Alexandria database"}, "values": {"mean_charges_e": {"Ca": 1.58, "Sc": 2.02, "In": 1.87, "O": -1.41}, "charges_of_unlike_sites_e": {"O1": -1.38, "O2": -1.41, "O3": -1.39, "O4": -1.4, "O5": -1.47}, "mean_basin_volumes_Å3": {"Ca": 12.2, "Sc": 9.0, "In": 12.0, "O": 15.2}}, "ground_state": {"method": "r²SCAN", "program": "our DFT code", "energy_above_hull_meV_per_atom": 105, "magnetic_order": "none"}, "run_times": {"this_property": ["Our DFT code, r²SCAN single point with Bader charges (18 atoms, 180 k-points): 41 s on 4 vCPUs (AMD EPYC)."]}}